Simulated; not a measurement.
{"formula": "Ta6RhAu", "space_group": "Pm-3", "property": "optical response and colour of a metal", "method": {"name": "r²SCAN", "program": "dft", "known_error": "In our tests on 21 metals, its reflectance near 633 nm missed the measured one by 4 percentage points in the median, but by 19 to 28 in copper, TiN and AuAl₂, and in an earlier test by 38 in VN."}, "notes": ["The spectrum is that of independent particles, without local fields or spin–orbit coupling. The free electrons' damping isn't calculated, but taken as 0.1 eV. The transitions between bands are smeared by 0.1 eV, and their lifetimes, which would smooth peaks and dips, are left out.", "A reflectance is a flat surface's at normal incidence, and the colour is that of its mirror reflection in daylight. They and ε are means over polarisations. The film is free-standing and has that mean ε, and the sunlight is AM1.5G. The sphere is far smaller than the wavelength, and a value for a range is a mean over photon energy. The dip is the lowest clear local minimum from 390 to 750 nm, and its place is only rough.", "The lowest plasmon is taken as the first energy at which ε₁ rises through zero with an ε₂ under 2, or under 5 if that zero is sharp. The strongest peak of energy loss can lie far higher. Over 8 eV ε₁ often grazes zero, so the plasmon can be many eV wide, and another zero could have counted. Its energy hasn't been tested against measurement."], "values": {"unscreened_plasma_energy_of_free_electrons_eV": 3.16, "lowest_plasmon_eV": 18.41, "interband_onset_eV": null, "reflectance_percent": {"450 nm": 67, "550 nm": 63, "633 nm": 63, "650 nm": 63}, "permittivity_at_633_nm": {"ε1": -1.1, "ε2": 35}, "dip_in_reflectance": {"wavelength_nm": 650, "reflectance_percent": 63}, "interband_ε2": {"0.5 eV": 97, "0.75 eV": 62, "1 eV": 59, "1.25 eV": 48, "1.5 eV": 44, "2 eV": 35, "3 eV": 17, "5 eV": 9.9}, "plasmonic_quality_−ε1/ε2_at_633_nm": 0.03, "colour_CIELAB": {"L*": 84, "a*": 0, "b*": -2, "C*": 2}, "sunlight_absorbed_by_an_opaque_piece_percent": 34, "daylight_through_a_10_nm_film_percent": 12, "absorption_of_a_small_sphere_in_water_um2_per_um3": {"400 to 700 nm": 10, "700 to 1350 nm": 3.1}, "mean_interband_ε2_from_800_to_2500_nm": 59}, "structure": {"cell": {"a": 5.173}, "sites": [["Ta", "6f", 0.2473, 0, 0.5], ["Rh", "1a", 0, 0, 0], ["Au", "1b", 0.5, 0.5, 0.5]], "relaxed_in": "r²SCAN", "starting_structure": "a calculated one, made by putting other elements into a structure from the Materials Project or the Crystallography Open Database and relaxing it with the learned potential PET-OMat"}, "ground_state": {"method": "r²SCAN", "program": "dft", "energy_above_hull_meV_per_atom": 27, "magnetic_order": "none"}, "notes_on_the_results": {"notes": ["The mean ε₁ first rises through zero at 0.73 eV, but with an ε₂ of 66 that is too damped to count as a plasmon. The lowest zero that is sharp, or has little loss, is the plasmon at 18.41 eV.", "Up to 8 eV, the mean ε₂ of the transitions between bands has a local peak of 11 at 6.6 eV. It is already over 1 at 0.3 eV, the lowest energy that is looked at, so no onset is given. A clear window, in which it stays under 1 just above the plasmon, is looked for only where the plasmon lies under 5 eV.", "The absorption of a small sphere of it in water has no strong, clear peak between 0.5 and 5 eV, but rises to 48 μm² per μm³ by 5 eV. The sphere's plasmon needs ε₁ near −3.5 and a small ε₂."]}, "run_times": {"this_property": ["r²SCAN single point with independent-particle optics (8 atoms, 432 k-points, 136 bands, k·p interpolation between the k-points): 61 s on 4 vCPUs (AMD EPYC)."]}}